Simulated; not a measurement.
{"formula": "Li", "space_group": "Im-3m", "property": "relaxed structure and ground state", "method": {"name": "vdW-DF3-opt2", "program": "VASP 6.6.1", "in_general": "The crystal is relaxed with density functional theory in VASP, a plane-wave PAW code, using vdW-DF3-opt2, a nonlocal van der Waals functional, with spin. DFT starts from a learned potential's guess (PET-MAD or PET-OMat) where that lies near the starting structure, and from the starting structure too where the guess goes far. A few collinear magnetic orders are tried wherever a moment survives, and the relaxation keeps the starting symmetry unless such an order lowers it. All this is at 0 K, for perfectly ordered crystals, without zero-point energy, spin–orbit coupling or a Hubbard U. VASP gives the energies, forces and stresses, and our own optimiser moves the atoms and the cell, with the stress corrected for the finite cutoff."}, "structure": {"cell": {"a": 3.417}, "sites": [["Li", "2a", 0, 0, 0]], "relaxed_in": "vdW-DF3-opt2", "starting_structure": "a measured one from the Crystallography Open Database", "before_relaxation": {"space_group": "Im-3m", "cell": {"a": 3.509}, "sites": [["Li", "2a", 0, 0, 0]]}}, "values": {"volume_Å3_per_atom": 19.95, "density_g_per_cm3": 0.58, "formation_energy_eV_per_atom": 0.0, "band_gap_eV": 0.0, "magnetic_order": "none"}, "measured": ["Measured at 293 K: a = 3.509 Å (Covington and Montgomery, The Journal of Chemical Physics, 1957; COD 9012448). The relaxed volume is 7.7% smaller."], "notes_on_the_results": {"notes": ["Relaxed Li: space group Im-3m, 1 atom in the primitive cell, 19.95 Å³ per atom, 0.58 g/cm³", "Neighbours: Li has 14 Li (8 at 2.96 and 6 at 3.42 Å).", "Formation energy: 0.000 eV per atom, from bcc Li (space group Im-3m).", "Magnetism: no moments survive from a start with parallel spins. The first, coarse run had moments, which died in the relaxation.", "Band gap (vdW-DF3-opt2): none, so it is a metal. The density of states at the Fermi level, averaged over about 0.1 eV, is 0.48 per eV per atom."]}, "run_times": {"this_calculation": ["VASP, vdW-DF3-opt2 single point (1 atom, 6×6×6 k-mesh, spin-polarised, light settings): 7 s on 16 vCPUs (Intel Xeon).", "The learned potential PET-OMat, finite-difference Hessian to precondition DFT's relaxation, 3 runs (1 atom): 7 to 8 s each on 4 vCPUs (AMD EPYC), summing to 23 s.", "VASP, vdW-DF3-opt2 relaxation, 3 runs (1 atom): from 25 s (18×18×18 k-mesh, 3 steps) to 34 s (13×13×13 k-mesh, spin-polarised, 4 steps) on 16 vCPUs (Intel Xeon), summing to 90 s.", "VASP, vdW-DF3-opt2 single point with band energies (1 atom, 13×13×13 k-mesh, bands at 198 k-points): 14 s on 16 vCPUs (Intel Xeon).", "Together these used 31 vCPU-minutes."]}}